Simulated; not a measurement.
{"formula": "BaPd2Ag", "space_group": "R-3m", "property": "electric field gradients and quadrupole couplings", "method": {"name": "r²SCAN", "program": "our DFT code", "known_error": "In our tests on 74 crystals, 83 quadrupole couplings of various elements lay typically 10% from the measured ones, and within 25% four times in five, though small ones can be far off."}, "notes": ["The gradients are for atoms at rest. Vzz is the tensor's principal value of largest size. A coupling is the size of eQVzz/h, for the isotope's tabulated quadrupole moment Q (Stone, IAEA, INDC(NDS)-0833, 2021).", "The gradient at Pd is what is left of large parts that cancel. In our repeats of gradients over 0.3 × 10²¹ V/m² that passed our other checks, our DFT code's and VASP's sizes differed by over a quarter at 3 of 36 sites of Pd and 12 of 55 of Pt."], "caution": "Some of these results are doubtful; see the notes after them.", "values": {"sites": {"Ba": {"Vzz_1e21_V_per_m2": -11.0, "asymmetry": 0.0, "Vzz_axis": "along c (towards a neighbouring Pd)", "isotope": "137Ba", "quadrupole_coupling_size_MHz": 62.7, "highest_NQR_line_MHz": 31.4}, "Pd": {"Vzz_1e21_V_per_m2": 12.0, "asymmetry": 0.0, "isotope": "105Pd", "quadrupole_coupling_size_MHz": 192, "highest_NQR_line_MHz": 57.7}, "Ag": {"Vzz_1e21_V_per_m2": 12.9, "asymmetry": 0.0}}}, "structure": {"cell": {"a": 4.671, "c": 15.827}, "sites": [["Ba", "3a", 0, 0, 0], ["Pd", "6c", 0, 0, 0.1892], ["Ag", "3b", 0, 0, 0.5]], "relaxed_in": "r²SCAN", "starting_structure": "a calculated one from the Alexandria database"}, "ground_state": {"method": "r²SCAN", "program": "our DFT code", "energy_above_hull_meV_per_atom": 87, "magnetic_order": "none"}, "notes_on_the_results": {"notes": ["At Pd and Ag, a coarser mesh of k-points may change the gradient by up to a quarter, or by 0.04 × 10²¹ V/m² where it is small."]}, "run_times": {"this_property": ["Our DFT code, r²SCAN single point with electric field gradients, 2 runs (4 atoms): 10 s (5,324 k-points) and 30 s (12,348 k-points) on 16 vCPUs."]}}